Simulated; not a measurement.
{"formula": "La4SnSbS2", "space_group": "P2/m", "property": "relaxed structure and formation energy", "method": {"name": "r²SCAN+rVV10", "program": "dft"}, "notes": ["The values with spin–orbit coupling rest on a further run, with no atom moved. All the others leave it out.", "The hull is built from a list of measured and predicted phases of these elements, in the same method. Most of those were relaxed by a learned potential and then loosely by DFT, which in a few left the potential's cell as it was.", "The states at the Fermi level are averaged over about 0.1 eV.", "A label such as La1 counts that element's sites, in the structure's order.", "Our list of phases has no other structure of this formula, so none was compared."], "structure": {"cell": {"a": 7.671, "b": 4.427, "c": 7.548, "beta": 109.74}, "sites": [["La", "2m", 0.2426, 0, 0.7333], ["La", "2n", 0.2541, 0.5, 0.2661], ["Sn", "1a", 0, 0, 0], ["Sb", "1e", 0.5, 0.5, 0], ["S", "1f", 0, 0.5, 0.5], ["S", "1g", 0.5, 0, 0.5]], "relaxed_in": "r²SCAN+rVV10", "before_relaxation": {"source": "a guess, made by putting other elements into a known structure and scaling its cell", "space_group": "P2/m", "cell": {"a": 7.637, "b": 4.394, "c": 7.656, "beta": 109.28}, "sites": [["La", "2m", 0.2447, 0, 0.7648], ["La", "2n", 0.2342, 0.5, 0.2299], ["Sn", "1a", 0, 0, 0], ["Sb", "1e", 0.5, 0.5, 0], ["S", "1f", 0, 0.5, 0.5], ["S", "1g", 0.5, 0, 0.5]]}}, "values": {"formation_energy_eV_per_atom": -1.792, "energy_above_hull_meV_per_atom": 57, "cohesive_energy_eV_per_atom": 5.46, "band_gap_eV": 0.0, "states_at_fermi_level_per_eV_per_atom": 0.34, "unenhanced_sommerfeld_coefficient_mJ_per_K2_per_mol_of_atoms": 0.8, "density_g_per_cm3": 5.92, "volume_Å3_per_atom": 30.15, "magnetic_order": "none", "formation_energy_with_spin_orbit_eV_per_atom": -1.795, "band_gap_with_spin_orbit_eV": 0.0, "states_at_fermi_level_with_spin_orbit_per_eV_per_atom": 0.34, "dimensions_of_bonding": 3, "is_polar": false, "nearest_neighbours_Å": {"La–S": 3.04, "La–Sn": 3.17, "La–Sb": 3.19}, "neighbours": {"La1": "3 S (2 at 3.04 and 1 at 3.06 Å), 1 Sn at 3.17 Å and 2 Sb at 3.19 Å", "La2": "3 S (1 at 3.04 and 2 at 3.05 Å), 2 Sn at 3.18 Å and 1 Sb at 3.19 Å", "Sn": "6 La (2 at 3.17 and 4 at 3.18 Å) [octahedron]", "Sb": "6 La at 3.19 Å [octahedron]", "S1": "6 La at 3.04 Å [SLa₆ octahedron, angles 87 to 93°]", "S2": "6 La (4 at 3.05 and 2 at 3.06 Å) [SLa₆ octahedron, angles 87 to 93°]"}, "lowest_mixture_of_other_formulas": [{"formula": "LaS", "space_group": "Fm-3m", "share_of_atoms": 0.5, "formation_energy_eV_per_atom": -2.466, "structure_is_from": "the Materials Project"}, {"formula": "LaSb", "space_group": "Fm-3m", "share_of_atoms": 0.25, "formation_energy_eV_per_atom": -1.52, "structure_is_from": "the Materials Project"}, {"formula": "LaSn", "space_group": "Cmcm", "share_of_atoms": 0.25, "formation_energy_eV_per_atom": -0.943, "structure_is_from": "the Materials Project"}], "energy_above_that_mixture_meV_per_atom": 57}, "notes_on_the_results": {"notes": ["DFT reaches this structure both by itself and after a learned potential has taken the relaxation's first steps. No distortion of lower symmetry was looked for, except any that an order of spins or orbitals brings, so the crystal may be unstable against one.", "Through its 3 S, each La shares edges with 3 La, and corners with 9 La (La–S–La 93 to 180°). That count leaves out Sn and Sb.", "The formation energy is relative to double hcp La, grey Sn, rhombohedral Sb and orthorhombic S₈.", "No lower state came from starting with parallel spins."], "on_the_method": {"known_error": "On compounds with a large volume per atom in our tests, it missed measured formation enthalpies by 0.06 eV per atom and volumes by 1.7% on average. Its competing phases and elements may have used any of our builds. Put on one zero, their energies agreed within 0.13 meV per atom in nine of ten, but about one magnetic run in fifty ended in another state."}}, "run_times": {"relaxation_and_ground_state": ["The learned potential PET-MAD, first guess at the structure, which DFT may not use (8 atoms): 11 s on 4 vCPUs (Intel Xeon).", "r²SCAN+rVV10 single point, 3 runs (8 atoms): from 8 s (128 k-points, light settings) to 10 s (36 k-points, spin-polarised) on 4 vCPUs (AMD EPYC), summing to 27 s.", "r²SCAN+rVV10 single point, 3 runs (8 atoms): from 9 s to 9 s (both of those: 128 k-points, spin-polarised, light settings) on 16 vCPUs (Intel Xeon), summing to 27 s.", "r²SCAN+rVV10 relaxation, 2 runs (8 atoms, 5 steps): 11 s (54 k-points) and 13 s (144 k-points) on 16 vCPUs.", "r²SCAN+rVV10 single point with band energies (8 atoms, 200 k-points, bands at 281 k-points): 19 s on 16 vCPUs (Intel Xeon).", "r²SCAN+rVV10 single point with density of states (8 atoms, 80 k-points, 640-point k-mesh for the density of states): 13 s on 16 vCPUs (Intel Xeon).", "r²SCAN+rVV10+SOC single point with density of states (8 atoms, 80 k-points, 640-point k-mesh for the density of states): 38 s on 16 vCPUs (Intel Xeon).", "Together these used 35 vCPU-minutes."]}}